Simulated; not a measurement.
{"formula": "BaMo2(P2O7)2", "space_group": "C2/c", "property": "magnetic ordering temperature, exchange couplings and magnons", "method": {"name": "r²SCAN+U (U = 2.7 eV on Mo) fit to collinear orders' energies, with a classical Monte Carlo", "program": "The DFT code and UppASD 6.0.2", "known_error": "On oxides and fluorides with a U it was mostly too low, and came within a quarter of the measured ordering temperature for 7 of 9 in our first test but only 1 of 11 in a second, where it gave 0.1 to 2 times the measured one, and it was far too high for a ferromagnetic iodide."}, "notes": ["These values belong to the calculated collinear order, which may well not be the real one, and another order would have others.", "The couplings are from the energies of collinear orders, with the relaxed crystal held. 22 runs were made, in cells of up to 84 atoms. The k-meshes have 12 to 18 points.", "The model leaves out anisotropy, which can hold a collinear order against a small gain.", "The Curie–Weiss temperature is much rougher than an ordering temperature, and can have the wrong sign where couplings compete.", "A coupling's neighbours are the number of such pairs that an atom of its first site has, on average.", "With the same couplings, quantum spins S would have mean-field and Curie–Weiss temperatures (S + 1)/S times as large as these classical ones.", "With a U the couplings and magnons may still be too strong. Classical spins order too low, which can hide that in the temperature.", "An element's sites are numbered as they come in the structure.", "The remaining notes are on the crystal's structure and ground state.", "The gap in r²SCAN+U may be too narrow, but a U on Mo or W can also open a gap in a crystal that is really a metal.", "r²SCAN+U can choose the wrong magnetic order, or give one to a crystal that really has none."], "caution": "Some of these results are doubtful; see the notes after them.", "structure": {"cell": {"a": 10.884, "b": 10.68, "c": 9.871, "beta": 103.68}, "sites": [["Ba", "4c", 0.25, 0.25, 0], ["Mo", "4a", 0, 0, 0], ["Mo", "4e", 0, 0.4507, 0.25], ["P", "8f", 0.055, 0.3086, 0.5588], ["P", "8f", 0.2239, 0.0454, 0.301], ["O", "8f", 0.0154, 0.1783, 0.5937], ["O", "8f", 0.0379, 0.402, 0.9018], ["O", "8f", 0.0632, 0.3193, 0.4093], ["O", "8f", 0.1342, 0.0859, 0.1659], ["O", "8f", 0.1622, 0.0131, 0.4182], ["O", "8f", 0.1851, 0.4405, 0.2125], ["O", "8f", 0.1917, 0.3291, 0.6609]], "relaxed_in": "r²SCAN+U (U = 2.7 eV on Mo)", "starting_structure": "a measured one from the Crystallography Open Database"}, "values": {"curie_temperature_K": null, "mean_field_temperature_K": null, "curie_weiss_temperature_K": -2.4, "model_keeps_the_order": false, "magnon_bandwidth_meV": null, "mean_spins_with_what_they_induce_μB": {"Mo1": 3.0, "Mo2": 3.0}, "chief_couplings": [{"pair": "Mo1–Mo1", "distance_Å": 4.94, "neighbours": 2, "spins": "opposed", "J_meV": -1.61}, {"pair": "Mo1–Mo1", "distance_Å": 7.62, "neighbours": 4, "spins": "parallel", "J_meV": -0.02}, {"pair": "Mo1–Mo1", "distance_Å": 8.35, "neighbours": 4, "spins": "opposed", "J_meV": 0.02}, {"pair": "Mo2–Mo2", "distance_Å": 5.05, "neighbours": 2, "spins": "parallel", "J_meV": 0.34}, {"pair": "Mo2–Mo2", "distance_Å": 7.72, "neighbours": 2, "spins": "parallel", "J_meV": 0.0}, {"pair": "Mo2–Mo2", "distance_Å": 9.06, "neighbours": 2, "spins": "parallel", "J_meV": 0.0}, {"pair": "Mo1–Mo2", "distance_Å": 5.41, "neighbours": 2, "spins": "half opposed", "J_meV": -0.15}, {"pair": "Mo1–Mo2", "distance_Å": 5.44, "neighbours": 2, "spins": "half opposed", "J_meV": -0.02}, {"pair": "Mo1–Mo2", "distance_Å": 6.36, "neighbours": 2, "spins": "half opposed", "J_meV": 0.25}, {"pair": "Mo1–Mo2", "distance_Å": 6.51, "neighbours": 2, "spins": "half opposed", "J_meV": 0.25}]}, "ground_state": {"method": "r²SCAN+U", "program": "dft", "energy_above_hull_meV_per_atom": 0, "magnetic_order": "ferrimagnetic", "kind_of_order_is_decided_in_this_method": false}, "notes_on_the_results": {"notes": ["They are fitted to E = −Σ J e·e over pairs of unit vectors, so a positive J favours parallel spins. There are 14 couplings, out to 9.1 Å, which take in those of longer bonds. Of the couplings, 3 are too small to tell from none, and taken as none. The fit misses the energies by 0.00 meV per spin, where those energies span 2.4 meV per spin. One of the orders lies 0.08 meV per spin below the calculated order.", "All of one atom's couplings add up to: Mo1 +3.06, Mo2 +0.68 meV. In such a sum each counts as positive where it favours this order. In the model, parallel spins lie 1.2 meV per spin above this order, with the structure held.", "Cooled in UppASD, the model ends in a spiral or canted state, 0.12 meV per spin below this order. That gain is 11.0% of the cooled state's energy. In that state the Mo1–Mo2 pairs at 6.36 Å that are opposed in this order have a mean cosine of +0.12, and the Mo1–Mo2 pairs at 6.51 Å that are opposed in this order have a mean cosine of +0.39.", "In a classical Monte Carlo (UppASD) the cooled state orders at 2.5 K, against 13 K in mean field. Since that state isn't the collinear order that was calculated, neither of its temperatures is given as a value. In one direction its order has next to no stiffness, since its layers or chains are hardly coupled or since couplings cancel, and a lone layer or chain of such spins never quite orders. So the Monte Carlo's figure is only an estimate: the temperature at which the order spreads across the finite sample that was simulated, or across one of its layers. Whether and where the real crystal orders would depend on its anisotropy and on quantum fluctuations, which are left out. In a ferrimagnet the Curie–Weiss temperature describes only the susceptibility far above the transition, and says little about the transition itself.", "The remaining notes are on the crystal's structure and ground state.", "The magnetic order is undecided, since the lowest states are too close to rank with confidence.", "The gap depends on the order: in r²SCAN+U and on the same k-points, another state, with opposed spins and no net moment, has a gap that is 0.08 eV wider."]}, "run_times": {"this_property": ["r²SCAN+U single point, 22 runs (spin-polarised): from 10 s (42 atoms, 18 k-points) to 73 s (84 atoms, 12 k-points) on 16 vCPUs (AMD EPYC), summing to 12 min.", "UppASD, classical Heisenberg Monte Carlo temperature scan with the model's ground state (4 spins and 32 couplings per cell, supercells of some thousands of spins): 40 s on 16 vCPUs (AMD EPYC).", "Together these used 3.3 vCPU-hours."]}}